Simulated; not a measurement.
{"material": "amorphous Fe₄₆Co₃₅Hf₁₀Zr₉", "nominal_atomic_percent": {"Co": 35.0, "Fe": 46.0, "Hf": 10.0, "Zr": 9.0}, "how_its_cells_were_made": "The learned potential PET-OMat-S 1.0 cooled 4 melts of about 100 atoms (starting temperature 1800 to 2000 K) at 14 to 15 K/ps, with its pressure corrected to DFT's, to 45% of their starting temperature, and then to 300 K in a few ps. VASP, in r²SCAN at one k-point, with collinear spin from a ferromagnetic start, then relaxed each glass's atoms and volume at 0 K. So fast a quench leaves more disorder than a real glass has, and the composition may really crystallise or unmix.", "cell": "Number 1 of 4. One cell's values scatter about the glass's.", "atoms_in_the_cell": {"Co": 34, "Fe": 45, "Hf": 10, "Zr": 9}, "structure": {"method": "A learned potential's quench, relaxed in r²SCAN by VASP.", "cubic_cell_side_angstrom": 10.953, "positions_angstrom": {"Co": [[3.05, 7.73, 3.44], [4.76, 1.39, 3.45], [3.21, 2.28, 5.29], [2.14, 9.64, 4.46], [3.38, 1.31, 7.65], [9.1, 4.02, 9.76], [0.38, 3.65, 3.28], [4.97, 5.23, 10.68], [7.98, 10.42, 0.32], [0.7, 2.07, 1.66], [1.3, 10.18, 8.53], [10.26, 0.19, 7.09], [0.64, 10.7, 2.5], [4.0, 10.89, 5.17], [4.52, 3.83, 6.57], [8.09, 0.61, 4.87], [10.5, 2.17, 10.46], [7.22, 3.23, 8.15], [9.68, 0.77, 1.18], [5.65, 7.39, 7.23], [7.97, 9.71, 8.45], [0.35, 3.78, 8.69], [10.51, 7.11, 6.51], [6.98, 4.14, 10.89], [3.05, 4.7, 0.67], [8.55, 2.55, 6.03], [1.6, 7.63, 8.21], [10.15, 8.81, 8.16], [4.25, 5.37, 2.68], [3.11, 1.23, 1.26], [9.12, 4.05, 4.37], [5.74, 0.45, 8.49], [5.41, 0.55, 0.43], [4.91, 5.18, 8.28]], "Fe": [[2.51, 3.45, 7.56], [0.4, 8.7, 10.17], [3.56, 0.38, 9.86], [0.09, 5.43, 4.86], [1.94, 7.13, 5.4], [4.62, 6.11, 4.86], [8.72, 5.69, 0.56], [1.79, 0.4, 6.21], [8.13, 7.42, 7.34], [2.82, 9.08, 10.24], [1.62, 8.65, 1.51], [9.82, 5.61, 2.73], [7.9, 0.73, 7.42], [9.45, 4.77, 7.02], [8.84, 6.47, 4.92], [4.43, 8.56, 5.13], [0.95, 1.43, 8.45], [6.74, 7.56, 5.09], [1.19, 0.06, 0.13], [6.34, 10.13, 4.11], [1.1, 5.36, 7.04], [10.18, 9.44, 1.17], [2.44, 5.2, 9.22], [6.24, 9.69, 6.7], [8.3, 7.79, 2.62], [0.75, 9.14, 6.36], [4.89, 3.67, 4.19], [6.59, 9.21, 1.63], [1.77, 6.78, 10.76], [3.41, 6.26, 6.99], [10.62, 7.1, 1.01], [0.15, 4.6, 0.44], [2.53, 4.59, 5.0], [1.94, 1.16, 3.76], [4.01, 7.14, 9.23], [10.8, 10.86, 4.76], [2.76, 3.2, 2.65], [8.9, 10.22, 3.05], [9.89, 1.66, 3.5], [9.96, 10.85, 9.61], [5.54, 7.75, 3.12], [6.59, 6.77, 0.72], [9.55, 2.3, 8.21], [7.19, 2.65, 3.88], [7.15, 0.82, 2.24]], "Hf": [[7.63, 1.59, 10.15], [8.79, 9.24, 5.74], [5.75, 1.63, 6.12], [4.91, 2.82, 9.29], [7.15, 5.84, 9.05], [8.87, 3.22, 1.63], [5.69, 9.28, 9.9], [10.51, 6.22, 9.18], [2.09, 2.74, 10.46], [5.39, 2.95, 1.51]], "Zr": [[8.59, 8.19, 10.46], [6.85, 4.85, 6.06], [3.56, 9.39, 7.5], [10.89, 8.15, 3.72], [1.64, 5.85, 2.52], [3.96, 10.1, 2.37], [6.95, 5.36, 2.98], [0.33, 2.76, 5.85], [4.07, 7.38, 0.97]]}}, "density": {"method": "The volume that VASP's r²SCAN gave after the learned potential's quench.", "known_error": "Against 31 measured amorphous metals it was 3% high on average, and its root-mean-square error in a change was 9%.", "g_per_cm3": 9.0}}